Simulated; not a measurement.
{"formula": "KTlFe2Br8", "space_group": "P-1", "property": "magnetic ground state among collinear orders", "method": {"name": "r²SCAN+U+rVV10 (U = 2.5 eV on Fe)", "program": "dft", "known_error": "On oxides and halides with a U in our tests, it told rightly whether a magnet has a net moment or is an antiferromagnet in 158 of 184, missed measured ordered moments by 0.3 μB on average, and gave an order to 10 of 11 that really have none. Its competing phases and elements may have used any of our builds. Put on one zero, their energies agreed within 0.13 meV per atom in nine of ten, but about one magnetic run in fifty ended in another state."}, "notes": ["The moments are spins alone, and a site's is that within a sphere whose radius is about 0.4 of its atom's shortest bond.", "A label such as Br3 counts that element's sites, in the structure's order.", "The values with spin–orbit coupling rest on a further run, with no atom moved and the spins started along c. All the others leave it out.", "In our tests on five chlorides and bromides, the gap in r²SCAN with a U was up to 1.5 eV too narrow."], "caution": "Some of these results are doubtful; see the notes after them.", "values": {"magnetic_order": "antiferromagnetic", "kind_of_order_is_decided_in_this_method": true, "net_moment_μB_per_formula_unit": 0.0, "site_moments_μB": {"Fe": [3.89, -3.89], "Br3": [0.13, -0.13], "Br4": [0.13, -0.13], "Br1": [0.14, -0.14], "Br2": [0.12, -0.12]}, "with_spin_orbit": {"sizes_of_spin_moments_μB": {"Fe": 3.88}}, "without_it_on_the_same_k_points": {"sizes_of_spin_moments_μB": {"Fe": 3.89}}, "list_of_orders_from_another_structure_or_filling": [{"order": "the ground state's order (spins opposed in none of the Fe–Fe pairs at 5.59 Å, none at 5.62 Å and half at 6.39 Å)", "energy_meV_per_magnetic_atom": -7.5}, {"order": "spins opposed in all of the Fe–Fe pairs at 5.59 Å, all at 5.62 Å and none at 6.39 Å", "energy_meV_per_magnetic_atom": -0.9}, {"order": "spins opposed in all of the Fe–Fe pairs at 5.59 Å, none at 5.62 Å and none at 6.39 Å", "energy_meV_per_magnetic_atom": -0.9}, {"order": "spins opposed in none of the Fe–Fe pairs at 5.59 Å, none at 5.62 Å and all at 6.39 Å", "energy_meV_per_magnetic_atom": -0.6}, {"order": "parallel spins", "energy_meV_per_magnetic_atom": 0}]}, "structure": {"cell": {"a": 6.153, "b": 6.61, "c": 10.972, "alpha": 89.76, "beta": 89.98, "gamma": 70.42}, "sites": [["K", "1a", 0, 0, 0], ["Tl", "1b", 0, 0, 0.5], ["Fe", "2i", 0.4714, 0.4166, 0.2509], ["Br", "2i", 0.1332, 0.629, 0.748], ["Br", "2i", 0.2539, 0.7869, 0.2491], ["Br", "2i", 0.4033, 0.2614, 0.4337], ["Br", "2i", 0.4056, 0.2589, 0.069]], "relaxed_in": "r²SCAN+U+rVV10 (U = 2.5 eV on Fe)", "starting_structure": "a calculated one from the Alexandria database"}, "ground_state": {"method": "r²SCAN+U+rVV10", "program": "dft", "energy_above_hull_meV_per_atom": 39}, "notes_on_the_results": {"notes": ["By their coarse meshes of k-points, the list's energies can be several meV off.", "The runs in the list of orders had another structure, spin state or filling of the orbitals than the ground state, so their energies don't measure the coupling of its spins.", "The crystal's relaxation began in space group C2/m with 12 atoms in the primitive cell, and didn't keep that symmetry.", "Spins are parallel out to 6.15 Å, and opposed in all of the Fe–Fe pairs at 6.61 Å and in all at 7.37 Å. The spins form alternating (2 −1 0) layers, 2.3 Å apart.", "This is the lowest state found from 25 collinear starts. The list's distances and energies, per Fe, are from rougher runs with fewer k-points, on one structure from earlier in the search, far from the final one. With the two compared states relaxed and with the full k-points, this state lies 8.2 meV per Fe below parallel spins. The list leaves out further states, from −0.1 up.", "Parallel spins gain 21 meV per Fe by a distortion that changes the crystal's symmetry, to which an opposed order led, and the comparison allows for that."]}}